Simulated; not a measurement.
{"formula": "Zr3Se4", "space_group": "P6_3/m", "property": "electric field gradients and quadrupole couplings", "method": {"name": "r²SCAN+rVV10", "program": "dft", "known_error": "In our tests on 74 crystals, 83 quadrupole couplings of various elements lay typically 10% from the measured ones, and within 25% four times in five, though small ones can be far off."}, "notes": ["The gradients are for atoms at rest. Vzz is the tensor's principal value of largest size. A coupling is the size of eQVzz/h, for the isotope's tabulated quadrupole moment Q (Stone, IAEA, INDC(NDS)-0833, 2021). A site's number counts its element's sites in the structure's order."], "caution": "Some of these results are doubtful; see the notes after them.", "structure": {"cell": {"a": 10.417, "c": 3.741}, "sites": [["Zr", "6h", 0.4874, 0.1305, 0.25], ["Se", "2c", "1/3", "2/3", 0.25], ["Se", "6h", 0.351, 0.2995, 0.25]], "relaxed_in": "r²SCAN+rVV10", "starting_structure": "a guess, made by putting other elements into another crystal's structure, and relaxing or resizing it with learned potentials"}, "values": {"sites": {"Zr": {"Vzz_1e21_V_per_m2": 3.99, "asymmetry": 0.72, "Vzz_axis": "along c", "isotope": "91Zr", "quadrupole_coupling_size_MHz": 17.0, "highest_NQR_line_MHz": 4.71}, "Se1": {"Vzz_1e21_V_per_m2": 4.95, "asymmetry": 0.0}, "Se2": {"Vzz_1e21_V_per_m2": 5.1, "asymmetry": 0.87}}}, "ground_state": {"method": "r²SCAN+rVV10", "program": "dft", "energy_above_hull_meV_per_atom": 41, "magnetic_order": "none"}, "notes_on_the_results": {"notes": ["At Se1 and Se2, a coarser mesh of k-points may change the gradient by up to a quarter, or by 0.04 × 10²¹ V/m² where it is small.", "Where the asymmetry is near 1, Vzz's sign and axis say little.", "The remaining notes are on the crystal's structure and ground state.", "Learned potentials relaxed some other structures of this formula and put them higher, and DFT didn't calculate them, so one may still be lower."]}, "run_times": {"this_property": ["r²SCAN+rVV10 single point with electric field gradients, 2 runs (14 atoms): 11 s (325 k-points) and 19 s (612 k-points) on 16 vCPUs (AMD EPYC)."]}}